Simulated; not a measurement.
{"formula": "BaTi4O9", "space_group": "Pmmn", "property": "Seebeck coefficient against doping and temperature", "of": {"carriers": "holes"}, "method": {"name": "Boltzmann equation at a constant relaxation time, on r²SCAN's bands with spin–orbit coupling", "program": "The DFT code and BoltzTraP2 26.3.1", "known_error": "In our only tests with gaps over 1 eV in r²SCAN, on three oxides and TiCoSb, whose gaps reach 2.2 eV, it fell short of all 14 measured coefficients, typically by a third. Our checks add no k-points between the lines that a note describes, so a value can occasionally be off by several times what they show, above all where many bands cross near an edge, as in a supercell."}, "notes": ["Each mass is that of one parabolic band with as many holes and the same conductivity or Seebeck coefficient.", "The values without an axis are for grains of all orientations side by side.", "While one sign of carrier conducts, the coefficient depends on how the relaxation time changes with energy, and not on its length. The second set of values has scattering in proportion to the density of states, which in doped crystals missed measurements by more, nearly always falling short, and sometimes had the wrong sign.", "Doping only moves the Fermi level in the static crystal's bands, which is crude at 10²¹ per cm³. Phonon drag and polarons are left out, and whether the crystal can be so doped or so heated isn't calculated.", "The remaining notes are on the crystal's structure and ground state.", "In a wide-gap oxide of Ti, V, Nb, Ta, Mo or W, the gap in r²SCAN is typically 0 to 15% below the measured edge of absorption, by our tests."], "caution": "Some of these results are doubtful; see the notes after them.", "values": {"net_doping_per_cm3": [1e+18, 1e+19, 1e+20, 1e+21], "seebeck_coefficient_microvolt_per_K": {"300 K": [762, 563, 367, 184], "600 K": [839, 641, 443, 247], "900 K": [870, 672, 473, 275]}, "seebeck_coefficient_with_scattering_by_density_of_states_microvolt_per_K": {"300 K": [698, 500, 305, 137], "600 K": [819, 621, 424, 236], "900 K": [863, 665, 467, 271]}, "seebeck_coefficient_by_axis_microvolt_per_K": {"a": {"300 K": [770, 572, 376, 194], "600 K": [847, 648, 450, 254], "900 K": [873, 674, 476, 277]}, "b": {"300 K": [750, 552, 355, 165], "600 K": [816, 617, 419, null], "900 K": [null, null, null, null]}, "c": {"300 K": [743, 545, 348, 164], "600 K": [822, 624, 426, 231], "900 K": [860, 662, 464, 267]}}, "conductivity_over_relaxation_time_1e18_per_ohm_m_s": {"300 K": [0.0046, 0.046, 0.46, 4.1], "600 K": [0.0036, 0.036, 0.36, 3.4], "900 K": [0.0032, 0.032, 0.32, 3.1]}, "conductivity_over_relaxation_time_by_axis_1e18_per_ohm_m_s": {"a": {"300 K": [0.0091, 0.091, 0.9, 8.2], "600 K": [0.0076, 0.076, 0.76, 7.4], "900 K": [0.0069, 0.069, 0.69, 6.7]}, "b": {"300 K": [0.00093, 0.0093, 0.091, 0.8], "600 K": [0.0006, 0.006, 0.06, null], "900 K": [null, null, null, null]}, "c": {"300 K": [0.0039, 0.039, 0.38, 3.2], "600 K": [0.0026, 0.026, 0.25, 2.4], "900 K": [0.0021, 0.021, 0.21, 2.0]}}, "fermi_level_below_the_valence_band_top_eV": {"300 K": [-0.17, -0.11, -0.05, 0.02], "600 K": [-0.39, -0.27, -0.15, -0.03], "900 K": [-0.63, -0.45, -0.27, -0.09]}, "conductivity_mass_in_electron_masses": {"300 K": [6.1, 6.1, 6.2, 6.9], "600 K": [7.9, 7.9, 7.9, 8.2], "900 K": [8.9, 8.9, 8.9, 9.1]}, "seebeck_mass_in_electron_masses": {"300 K": [8.0, 8.0, 8.0, 8.4], "600 K": [7.3, 7.3, 7.3, 7.1], "900 K": [6.2, 6.2, 6.1, 6.0]}, "highest_power_factor_over_relaxation_time_1e10_W_per_m_K2_s": {"300 K": 14, "600 K": 21, "900 K": 23}, "doping_at_that_power_factor_per_cm3": {"300 K": 1e+21, "600 K": 1e+21, "900 K": 1e+21}, "seebeck_coefficient_at_that_power_factor_microvolt_per_K": {"300 K": 184, "600 K": 247, "900 K": 275}, "gap_of_these_bands_eV": 3.23}, "structure": {"origin_choice": 2, "cell": {"a": 3.786, "b": 14.571, "c": 6.323}, "sites": [["Ba", "2a", 0.25, 0.25, 0.2118], ["Ti", "4e", 0.25, 0.538, 0.695], ["Ti", "4e", 0.25, 0.6284, 0.248], ["O", "2b", 0.25, 0.75, 0.1604], ["O", "4e", 0.25, 0.0104, 0.3485], ["O", "4e", 0.25, 0.0994, 0.7593], ["O", "4e", 0.25, 0.5956, 0.938], ["O", "4e", 0.25, 0.6511, 0.5431]], "relaxed_in": "r²SCAN", "starting_structure": "a calculated one from the Materials Project"}, "ground_state": {"method": "r²SCAN", "program": "dft", "energy_above_hull_meV_per_atom": 9, "magnetic_order": "none"}, "notes_on_the_results": {"notes": ["The holes are so heavy that they may hop rather than move in bands, which the calculation assumes.", "The bands have a gap of 3.23 eV, against a gap of 3.23 eV without spin–orbit coupling.", "The sums count the calculated bands' states within 1.2 eV of the band edges, with BoltzTraP2's limit on the Fermi function's argument (fd._FD_XMAX) set to 60. For the second set, our script finds the mean squared velocity at each energy in bins of 0.005 meV, on up to eight randomly shifted k-meshes.", "BoltzTraP2 interpolated the bands from 432 k-points that symmetry leaves distinct, and misses further points near the edges by about 1 meV. The crystal's lattice planes lie up to 14.6 Å apart, so each k-point near a band edge was put on a line of 16 across the zone, at right angles to those planes. As a check, the sums were repeated with lines of half as many, and with a Fourier series that is smoother from one line to the next, each time with other random shifts. That changes the given tables of Seebeck coefficients and conductivities by 5% or less, with a coefficient's size taken as at least 86 μV/K and at most 500. Any that it changes by over 5%, or doesn't give, is null, as is an axis's coefficient wherever its conductivity is. So is any mass or power factor that rests on one, or itself changes by over 10%, or whose best doping isn't settled.", "The highest power factor is sought among the dopings of 10¹⁷ to 10²¹ per cm³ that give the coefficient the carriers' own sign, and leave the Fermi level within 0.5 eV of the gap. At 300, 600 and 900 K it is still rising at one of those limits."]}, "run_times": {"this_property": ["r²SCAN+SOC single point with band energies, 5 runs (28 atoms, 24 k-points): from 38 s (bands at 32 k-points) to 3.4 min (bands at 114 k-points) on 16 vCPUs, summing to 9.5 min.", "BoltzTraP2, band interpolation and Boltzmann transport, 3 runs (28 atoms, 33 bands): from 32 s (240 irreducible k-points) to 55 s (432 irreducible k-points) on 4 vCPUs (AMD EPYC), summing to 2.2 min.", "Together these used 2.7 vCPU-hours."]}}